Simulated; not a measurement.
{"formula": "BiAlTeO6", "space_group": "P312", "property": "lattice thermal conductivity", "of": {"temperature_K": 600}, "method": {"name": "the phonons' Boltzmann equation with three-phonon, four-phonon and isotope scattering, and wave-like tunnelling between branches, on forces from r²SCAN", "program": "The DFT code, phono3py 4.13 and FourPhonon 1.3, with our own scripts for the force constants", "known_error": "In our test of r²SCAN near 300 K on 44 crystals that are bonded in three dimensions, it lay typically 13% above single crystals' measured values and 50% above polycrystals', and one in ten was off by a factor of 2."}, "notes": ["The crystal is taken as perfectly ordered, and any mixing of its elements on one kind of site, as in a solid solution, would usually lower the conductivity, and greatly if their masses differ widely.", "The conductivity is a mean over directions, for the perfect lattice as it is at 0 K, whether or not that survives to this temperature.", "The force constants were fitted to the forces in 158 randomly displaced supercells, with Born charges found by perturbation theory with r²SCAN.", "The strongest bonds set the cubic forces' share, which says little of a loosely held atom.", "The carriers' medians are weighted by the heat that each mode carries, and that of the free path needn't be the product of the other two. These medians follow whichever modes still carry the heat, so more scattering can raise them.", "Branches are counted from the lowest at each wavevector.", "The phonons' mesh has 1,331 wavevectors, and a listed mode's share of the heat is that of all its equivalent wavevectors together. The modes nearest Γ also stand for the longer waves that the mesh misses, so their shares, and those of the lowest frequencies, depend on the mesh.", "Tunnelling between branches is in the conductivity, and is left out of the shares of the heat and of the medians.", "Wavevectors q are in the reciprocal axes of the conventional cell.", "The vibrations are calculated without spin–orbit coupling, which can shift them with such heavy atoms.", "The remaining notes are on the crystal's structure and ground state.", "With spin–orbit coupling a gap in r²SCAN is usually too narrow, so it needn't be nearer the real one than the gap without."], "values": {"conductivity_W_per_m_K": 3.4, "conductivity_by_axis_W_per_m_K": {"a": 3.8, "b": 3.8, "c": 2.8}, "isotopically_pure_conductivity_W_per_m_K": 3.4, "conductivity_in_100_nm_grains_W_per_m_K": 2.8, "conductivity_by_axis_within_one_100_nm_grain_W_per_m_K": {"a": 3.1, "b": 3.1, "c": 2.3}, "frequency_below_which_heat_is_carried_in_100_nm_grains_cm-1": {"50%": 98, "90%": 409}, "percent_of_heat_by_the_lowest_three_branches_in_100_nm_grains": 51, "lattice_thermal_diffusivity_mm2_per_s": 1.1, "isochoric_heat_capacity_MJ_per_m3_K": 3.04, "heat_carriers": {"median_free_path_nm": 8.8, "median_speed_km_per_s": 2.5, "median_lifetime_ps": 4.1, "percent_of_heat_capacity_that_carries_half_the_heat": 1.6}, "frequency_below_which_heat_is_carried_cm-1": {"50%": 72, "90%": 357}, "percent_of_heat_by_frequency_cm-1": {"0 to 100": 60, "100 to 200": 19, "200 to 300": 7, "300 to 400": 6, "400 to 500": 3, "500 to 600": 2, "over 600": 4}, "percent_of_heat_by_branch": {"1": 22, "2": 17, "3": 21, "4": 7, "5": 4, "6": 6, "7 to 27": 23}, "modes_that_carry_the_most_heat": [{"branch": 3, "at": "q = (1/11, 0, 0)", "equivalent_wavevectors": 6, "frequency_cm-1": 45, "speed_km_per_s": 6.2, "lifetime_ps": 15, "percent_of_heat": 5.9}, {"branch": 1, "at": "q = (1/11, 0, 1/11)", "equivalent_wavevectors": 12, "frequency_cm-1": 29, "speed_km_per_s": 3.0, "lifetime_ps": 38, "percent_of_heat": 5.8}, {"branch": 2, "at": "q = (1/11, 0, 1/11)", "equivalent_wavevectors": 12, "frequency_cm-1": 30, "speed_km_per_s": 3.6, "lifetime_ps": 18, "percent_of_heat": 4.1}, {"branch": 3, "at": "q = (1/11, 0, 1/11)", "equivalent_wavevectors": 12, "frequency_cm-1": 54, "speed_km_per_s": 5.6, "lifetime_ps": 6.2, "percent_of_heat": 3.3}, {"branch": 1, "at": "q = (1/11, 0, 0)", "equivalent_wavevectors": 6, "frequency_cm-1": 19, "speed_km_per_s": 2.6, "lifetime_ps": 40, "percent_of_heat": 2.8}, {"branch": 2, "at": "q = (1/11, 0, 0)", "equivalent_wavevectors": 6, "frequency_cm-1": 27, "speed_km_per_s": 3.7, "lifetime_ps": 18, "percent_of_heat": 2.6}, {"branch": 3, "at": "q = (0, 0, 1/11)", "equivalent_wavevectors": 2, "frequency_cm-1": 31, "speed_km_per_s": 5.1, "lifetime_ps": 25, "percent_of_heat": 2.1}, {"branch": 1, "at": "q = (1/11, 0, 2/11)", "equivalent_wavevectors": 12, "frequency_cm-1": 39, "speed_km_per_s": 2.6, "lifetime_ps": 13, "percent_of_heat": 1.2}], "heat_capacity_weighted_anharmonic_linewidth_percent_of_frequency": 2.7, "cubic_forces_at_classical_thermal_displacements_percent_of_harmonic": 18, "four_phonon_percent_of_heat_carrying_phonons_scattering": 11, "tunnelling_percent_of_conductivity": 12}, "structure": {"cell": {"a": 5.078, "c": 5.019}, "sites": [["Bi", "1a", 0, 0, 0], ["Al", "1d", "1/3", "2/3", 0.5], ["Te", "1f", "2/3", "1/3", 0.5], ["O", "6l", 0.0024, 0.3749, 0.2893]], "relaxed_in": "r²SCAN", "starting_structure": "a calculated one from the Open Quantum Materials Database"}, "ground_state": {"method": "r²SCAN", "program": "dft", "energy_above_hull_meV_per_atom": 0, "magnetic_order": "none"}, "notes_on_the_results": {"notes": ["The conductivity would be 12% higher without four-phonon scattering, and 1% lower in the relaxation-time approximation.", "Our own correction for the longest sound waves, which phono3py's mesh samples poorly, gives 10% of the conductivity.", "The grains' walls are taken to scatter every phonon. The conductivity in grains includes 0.42 W/(m K) of tunnelling, which was calculated again with the walls' scattering added to the modes' widths. The values by axis within one grain include tunnelling.", "Tunnelling isn't calculated again for the mean values without four-phonon scattering and with one isotope of each element, but is held at 0.42 W/(m K).", "By the fitted force constants, the lowest optical mode at Γ is 108 cm⁻¹, moving the atoms mostly perpendicular to c, with 54% of its kinetic energy on Bi, 22% on Te and 19% on O; and the lowest mode of the waves that double the cell, at L, is 52 cm⁻¹, moving the atoms mostly perpendicular to c, with 70% of its kinetic energy on Bi, 16% on Te and 11% on O. A mode can be low because its atoms are heavy, so these shares needn't show which atom is held most loosely.", "A separate calculation of its harmonic spectrum, by frozen waves, found no imaginary mode at its own wavevectors.", "The remaining notes are on the crystal's structure and ground state.", "Without spin–orbit coupling, a wide gap in r²SCAN of an oxide of Bi is typically within about 10% of the measured edge of absorption."]}, "run_times": {"this_property": ["Drawing of randomly displaced supercells: 2 s on 4 vCPUs (AMD EPYC).", "r²SCAN single point, 148 runs: from 9 s (27 atoms, 12 k-points) to 25 s (45 atoms, 9 k-points) on 4 vCPUs (AMD EPYC), summing to 39 min.", "r²SCAN single point, 14 runs (45 atoms, 12 k-points): 8 to 13 s each on 16 vCPUs (AMD EPYC), summing to 2.3 min.", "r²SCAN DFPT permittivity and Born charges with their ground state (9 atoms, 96 k-points, further k-points of its own for the field's response): 18 s on 4 vCPUs (Intel Xeon 6975P-C).", "phono3py and FourPhonon, phonon Boltzmann transport with three-phonon scattering and randomly sampled four-phonon processes, after a fit of force constants to given forces (9 atoms, 1,331 three-phonon q-points): 4.2 min on 16 vCPUs (AMD EPYC).", "Together these used 4.3 vCPU-hours."]}}